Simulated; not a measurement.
{"formula": "CaPd5Sb2", "space_group": "Immm", "property": "plasma frequency and Fermi velocity", "method": {"name": "r²SCAN", "program": "The DFT code and BoltzTraP2 26.3.1", "known_error": "In our tests on 28 metals, its plasma frequencies missed the measured ones by 13% in the median and were mostly too high, most of all in the magnets Fe and FeSn, at 1.7 and 2.6 times the measured."}, "notes": ["BoltzTraP2 interpolated the bands from 5541 irreducible k-points. The sums over the Fermi surface are at 300 K, without spin–orbit coupling. The plasma frequency is Drude's, unscreened. All electrons are taken to have one mean free path λ, which isn't calculated. Correlations that make electrons heavier are left out."], "values": {"plasma_frequency_eV": 3.75, "rms_fermi_velocity_1e5_m_per_s": 4.07, "resistivity_times_mean_free_path_1e-16_ohm_m2": 16.2, "lowest_plasma_frequency_eV": 3.24, "highest_plasma_frequency_eV": 4.13, "resistivity_times_mean_free_path_along_best_axis_1e-16_ohm_m2": 13.8, "resistivity_times_mean_free_path_along_worst_axis_1e-16_ohm_m2": 21.5}, "structure": {"cell": {"a": 4.062, "b": 7.418, "c": 10.369}, "sites": [["Ca", "2a", 0, 0, 0], ["Pd", "2d", 0.5, 0, 0.5], ["Pd", "8l", 0, 0.1904, 0.3619], ["Sb", "4j", 0.5, 0, 0.2496]], "relaxed_in": "r²SCAN", "starting_structure": "a calculated one from the Alexandria database"}, "ground_state": {"method": "r²SCAN", "program": "dft", "energy_above_hull_meV_per_atom": 90, "magnetic_order": "none"}, "notes_on_the_results": {"notes": ["The plasma frequency is 4.13 eV along b, 3.83 along a and 3.24 along c, with a root mean square of 3.75. On their own k-mesh, these sums have 0.63 states per eV and atom at the Fermi level.", "The resistivity times λ is 13.8 × 10⁻¹⁶ Ω m² along b, 15.1 along a and 21.5 along c, with a harmonic mean of 16.2."]}, "run_times": {"this_property": ["r²SCAN single point with band energies (8 atoms, 288 k-points, bands at 98 k-points): 21 s on 4 vCPUs (AMD EPYC).", "r²SCAN single point with band energies, 13 runs (8 atoms, 288 k-points): from 16 s (bands at 244 k-points) to 27 s (bands at 1,108 k-points) on 16 vCPUs (AMD EPYC), summing to 4.6 min.", "BoltzTraP2, band interpolation and Boltzmann transport, 4 runs (8 atoms, 6 bands): from 4 s (98 irreducible k-points) to 22 s (1,976 irreducible k-points) on 4 vCPUs (Intel Xeon), summing to 35 s.", "BoltzTraP2, band interpolation and Boltzmann transport (8 atoms, 6 bands, 5,541 irreducible k-points): 95 s on 32 vCPUs (AMD EPYC).", "Together these used 2.1 vCPU-hours."]}}